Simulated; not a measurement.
{"formula": "Pd12PtIn3", "space_group": "P4/mmm", "property": "Bader charges", "method": {"name": "r²SCAN, with Bader's analysis of the density", "program": "our DFT code", "known_error": "In our tests on over 100 crystals, our DFT code's and VASP's mean charges of an element differed by 0.01 e in the median, and by about 0.3 e at most, in perchlorates, where our DFT code's match a calculation with all the electrons."}, "notes": ["Sites are numbered by element in the order of the structure's list, and are given only where an element's atoms differ by 0.05 e or more.", "A Bader charge is not an oxidation state: in a salt it's usually smaller, and in an alloy it also counts how the atoms share the space.", "Our own script averages the atoms' charges, and gives any maximum of the density on a bond between two like atoms of a non-metal or metalloid to those atoms.", "Electrons between the atoms, as in an electride, count as an atom's unless the density has a maximum there.", "The values leave out spin–orbit coupling."], "values": {"mean_charges_e": {"Pd": -0.19, "Pt": -0.24, "In": 0.86}, "charges_of_unlike_sites_e": {"Pd1": 0.04, "Pd2": -0.29, "Pd3": -0.27, "Pd4": -0.1, "Pd5": -0.28}, "mean_basin_volumes_Å3": {"Pd": 15.9, "Pt": 17.2, "In": 14.4}}, "structure": {"cell": {"a": 3.975, "c": 15.9}, "sites": [["Pd", "1a", 0, 0, 0], ["Pd", "1b", 0, 0, 0.5], ["Pd", "2g", 0, 0, 0.2462], ["Pd", "4i", 0, 0.5, 0.1219], ["Pd", "4i", 0, 0.5, 0.3731], ["Pt", "1c", 0.5, 0.5, 0], ["In", "1d", 0.5, 0.5, 0.5], ["In", "2h", 0.5, 0.5, 0.2474]], "relaxed_in": "r²SCAN", "starting_structure": "a calculated one from the Alexandria database"}, "ground_state": {"method": "r²SCAN", "program": "our DFT code", "energy_above_hull_meV_per_atom": 23, "magnetic_order": "none"}, "run_times": {"this_property": ["Our DFT code, r²SCAN single point with Bader charges (16 atoms, 864 k-points): 57 s on 16 vCPUs (Intel Xeon)."]}}